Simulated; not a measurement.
{"formula": "CuBe2GaTe4", "space_group": "I-42m", "property": "band gap's change with temperature", "method": {"name": "the non-adiabatic theory of Allen, Heine and Cardona, with r²SCAN's electrons and harmonic phonons from displaced atoms in a supercell, and a learned potential's thermal expansion", "program": "VASP 6.6.1, with our DFT code for the Born charges, the electronic permittivity and the expansion's effect on the gap; UPET 0.3.1 for the learned potentials; phonopy 4.13.0 to test the phonons; and our own scripts for the force constants, the longest polar waves, Fröhlich's estimate and the expansion", "known_error": "In our tests on tetrahedral group IV, III–V and II–VI semiconductors, 12 slopes near 300 K were typically 12% off measurement, mostly too gentle, and 15 zero-point shifts 40% off (most against the values in Miglio et al., arXiv:2011.12765), mostly too large in size, but other crystals may err far more: in LiH the method missed nearly all of the gap's measured fall from 0 to 300 K."}, "notes": ["Each shift, and each change of the cell, is from the static crystal, whose atoms are at rest. A band edge's shift is positive upward in energy. The edges' wave vectors are the ground state's, and a real or warm crystal may order its valleys otherwise. Excitons, spin–orbit coupling and the phonons' anharmonicity are left out.", "The thermal expansion is by the quasi-harmonic approximation to first order, in the learned potential PET-OMAD, on a structure that the potential relaxed and DFT didn't. Its strains are put on the cell that is given, and DFT gives their effect on the gap.", "Such potentials' expansions are typically 10 to 20% off measurement, and sometimes far more, and they often err on which axis expands more.", "The phonons were calculated in one supercell, of 64 atoms and with one wave vector for its electrons, and interpolated to a mesh of 16×16×16, with a correction for longer polar waves.", "The interpolation has the atoms' dipoles but not their quadrupoles, which overstates the piezoelectric coupling to sound, and can steepen the gap's fall by a few hundredths of a meV/K.", "With Te, spin–orbit coupling can change an edge and its shift.", "The vibrations are calculated without rVV10, in the cell that was relaxed with it.", "The real gap of some compounds of Cu widens with warming. If this is such a crystal, even the slope's sign may be wrong. After our tests, and with our DFT code, this method gave PbTe +0.03 meV/K in all and −0.08 at a fixed lattice, against a measured +0.3 to +0.5 (quoted in arXiv:1809.02643).", "Fröhlich's binding, αħω, is what the field of the polar phonons alone would give a carrier at its band edge, and is only for comparison. Its mass is the square of the mean of √m over directions and over the edge's bands, a polar phonon's energy from the edge.", "A band edge's k is in the reciprocal vectors of the cell that is given.", "The gap at 300 K is the ground state's gap without spin–orbit coupling plus the shift, so it has that gap's error.", "The remaining notes are on the crystal's structure and ground state.", "r²SCAN+rVV10 puts Cu's and Ag's filled d levels too high, so such a compound's gap is typically 0.6 to 1.1 eV too narrow, and can close.", "With spin–orbit coupling a gap in r²SCAN+rVV10 is usually too narrow, so it needn't be nearer the real one than the gap without."], "values": {"slope_at_300_K_meV_per_K": -0.22, "zero_point_shift_meV": -39, "shift_at_300_K_meV": -85, "change_from_0_to_300_K_meV": -46, "band_gap_at_300_K_in_r²SCAN+rVV10_eV": 0.97, "by_vibrations_at_a_fixed_lattice": {"slope_at_300_K_meV_per_K": -0.23, "zero_point_shift_meV": -45, "shift_at_300_K_meV": -94}, "by_thermal_expansion": {"slope_at_300_K_meV_per_K": 0.02, "zero_point_shift_meV": 6, "shift_at_300_K_meV": 9}, "valence_edge_at_a_fixed_lattice": {"at": "Γ", "slope_at_300_K_meV_per_K": 0.05, "zero_point_shift_meV": 14, "shift_at_300_K_meV": 23}, "conduction_edge_at_a_fixed_lattice": {"at": "the zone-boundary point k = (0, 0, 1)", "slope_at_300_K_meV_per_K": -0.18, "zero_point_shift_meV": -31, "shift_at_300_K_meV": -70}, "frohlich_coupling": {"hole": 0.22, "electron": 0.2}, "frohlich_binding_meV": {"hole": 8, "electron": 8}, "frohlich_mass_m_e": {"hole": 0.4, "electron": 0.35}, "mean_electronic_permittivity": 8.7, "mean_static_permittivity": 10.2, "mean_polar_phonon_meV": 37, "mean_phonon_meV": 25, "rms_displacement_along_one_axis_pm": {"Be": {"0 K": 7.1, "300 K": 10.6}, "Cu": {"0 K": 4.9, "300 K": 11.0}, "Ga": {"0 K": 4.3, "300 K": 9.5}, "Te": {"0 K": 3.7, "300 K": 8.9}}, "volume_change_in_a_learned_potential_percent": {"0 K": 0.61, "300 K": 1.05}, "axes_change_at_300_K_in_a_learned_potential_percent": {"a": 0.35, "c": 0.36}}, "structure": {"cell": {"a": 5.818, "c": 11.63}, "sites": [["Cu", "2a", 0, 0, 0], ["Be", "4d", 0, 0.5, 0.25], ["Ga", "2b", 0, 0, 0.5], ["Te", "8i", 0.2443, 0.2443, 0.1332]], "relaxed_in": "r²SCAN+rVV10", "starting_structure": "a calculated one, made by putting other elements into a structure from the Materials Project or the Crystallography Open Database and relaxing it with the learned potential PET-OMat"}, "ground_state": {"method": "r²SCAN+rVV10", "program": "our DFT code", "energy_above_hull_meV_per_atom": 18, "band_gap_eV": 1.06, "band_gap_with_spin_orbit_eV": 0.85, "magnetic_order": "none"}, "notes_on_the_results": {"notes": ["A second learned potential, PET-MAD, gives its own expansion, likewise of a structure that it relaxed, which moves the gap by +9 meV at 0 K and +16 meV at 300 K, with a slope of +0.038 meV/K.", "Halving that mesh moves the shifts at 0 and 300 K by 4 and 1 meV, and the slope by 0.02 meV/K.", "In VASP's runs for the vibrations, the gap between the wave vectors of the ground state's edges is 1.08 eV before any shift."]}, "run_times": {"this_property": ["Our DFT code, r²SCAN single point (8 atoms, 75 k-points): 5 s on 4 vCPUs (AMD EPYC).", "Our DFT code, r²SCAN DFPT permittivity and Born charges with their ground state (8 atoms, 75 k-points, 7×7×7 k-mesh for the density and further k-points of its own for the field's response): 2.4 min on 4 vCPUs (AMD EPYC).", "The learned potential PET-OMAD, relaxation, and quasi-harmonic phonons in supercells (8-atom unit cell): 67 s on 4 vCPUs (Intel Xeon).", "Our DFT code, r²SCAN+rVV10 single point, 7 runs (8 atoms, 200 k-points): 10 to 12 s each on 4 vCPUs (AMD EPYC), summing to 78 s.", "Our DFT code, r²SCAN+rVV10 single point with band energies, 7 runs (8 atoms, 75 k-points, bands at 37 k-points): 11 to 13 s each on 4 vCPUs (AMD EPYC), summing to 86 s.", "The learned potential PET-MAD, relaxation, and quasi-harmonic phonons in supercells (8-atom unit cell): 1.8 min on 4 vCPUs (Intel Xeon).", "Our DFT code, r²SCAN+rVV10 single point with band energies (8 atoms, 75 k-points, bands at 10 k-points): 30 s on 4 vCPUs (Intel Xeon)."]}}